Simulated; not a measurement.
{"formula": "KBiO2", "space_group": "C2/c", "property": "Seebeck coefficient against doping and temperature", "of": {"carriers": "holes"}, "method": {"name": "Boltzmann equation at a constant relaxation time, on r²SCAN's bands with spin–orbit coupling", "program": "The DFT code and BoltzTraP2 26.3.1", "known_error": "In our only tests with gaps over 1 eV in r²SCAN, on three oxides and TiCoSb, whose gaps reach 2.2 eV, it fell short of all 14 measured coefficients, typically by a third."}, "notes": ["BoltzTraP2 interpolated the bands from 253 k-points that symmetry leaves distinct, and misses further points near the edges by about 1 meV.", "Each mass is that of one parabolic band with as many holes and the same conductivity or Seebeck coefficient.", "The values without an axis are for grains of all orientations side by side. In so low a symmetry the axes are the conductivity's principal ones, which are found anew at each doping and temperature.", "While one sign of carrier conducts, the coefficient depends on how the relaxation time changes with energy, and not on its length. The second set of values has scattering in proportion to the density of states, which in doped crystals missed measurements by more, nearly always falling short, and sometimes had the wrong sign.", "Doping only moves the Fermi level in the static crystal's bands, which is crude at 10²¹ per cm³. Phonon drag and polarons are left out, and whether the crystal can be so doped or so heated isn't calculated."], "caution": "The crystal's structure or ground state is in some doubt; see the notes after the results.", "structure": {"cell": {"a": 7.855, "b": 7.963, "c": 6.602, "beta": 132.21}, "sites": [["K", "4e", 0, 0.1195, 0.25], ["Bi", "4e", 0, 0.6449, 0.25], ["O", "8f", 0.2167, 0.1854, 0.7768]], "relaxed_in": "r²SCAN", "starting_structure": "a measured one from the Crystallography Open Database"}, "values": {"net_doping_per_cm3": [1e+18, 1e+19, 1e+20, 1e+21], "seebeck_coefficient_microvolt_per_K": {"300 K": [591, 394, 206, 78], "600 K": [695, 497, 303, 133], "900 K": [749, 550, 354, 167]}, "seebeck_coefficient_with_scattering_by_density_of_states_microvolt_per_K": {"300 K": [528, 332, 147, 24], "600 K": [623, 425, 232, 76], "900 K": [684, 486, 290, 118]}, "seebeck_coefficient_by_axis_microvolt_per_K": {"best conducting": {"300 K": [592, 395, 208, 81], "600 K": [700, 502, 308, 139], "900 K": [755, 557, 360, 174]}, "second": {"300 K": [587, 389, 200, 69], "600 K": [681, 483, 288, 114], "900 K": [727, 528, 331, 141]}, "third": {"300 K": [590, 393, 205, 76], "600 K": [693, 495, 300, 128], "900 K": [744, 545, 348, 159]}}, "conductivity_over_relaxation_time_1e18_per_ohm_m_s": {"300 K": [0.018, 0.18, 1.7, 14], "600 K": [0.015, 0.15, 1.5, 13], "900 K": [0.013, 0.13, 1.3, 11]}, "conductivity_over_relaxation_time_by_axis_1e18_per_ohm_m_s": {"best conducting": {"300 K": [0.037, 0.37, 3.6, 30], "600 K": [0.032, 0.32, 3.2, 28], "900 K": [0.028, 0.28, 2.8, 25]}, "second": {"300 K": [0.012, 0.12, 1.1, 8.4], "600 K": [0.0093, 0.093, 0.9, 7.2], "900 K": [0.0073, 0.072, 0.71, 5.9]}, "third": {"300 K": [0.0045, 0.045, 0.44, 3.5], "600 K": [0.0038, 0.038, 0.37, 3.1], "900 K": [0.0032, 0.032, 0.31, 2.7]}}, "fermi_level_below_the_valence_band_top_eV": {"300 K": [-0.11, -0.05, 0.02, 0.14], "600 K": [-0.29, -0.17, -0.04, 0.12], "900 K": [-0.49, -0.31, -0.13, 0.08]}, "conductivity_mass_in_electron_masses": {"300 K": [1.6, 1.6, 1.6, 2.0], "600 K": [1.9, 1.9, 1.9, 2.2], "900 K": [2.2, 2.2, 2.2, 2.5]}, "seebeck_mass_in_electron_masses": {"300 K": [2.1, 2.1, 2.2, 2.7], "600 K": [2.4, 2.4, 2.4, 2.6], "900 K": [2.4, 2.4, 2.4, 2.4]}, "highest_power_factor_over_relaxation_time_1e10_W_per_m_K2_s": {"300 K": 8.7, "600 K": 23, "900 K": 32}, "doping_at_that_power_factor_per_cm3": {"300 K": 7e+20, "600 K": 8e+20, "900 K": 1e+21}, "seebeck_coefficient_at_that_power_factor_microvolt_per_K": {"300 K": 91, "600 K": 148, "900 K": 170}, "with_a_coefficient_of_at_least_100_microvolt_per_K": {"highest_power_factor_over_relaxation_time_1e10_W_per_m_K2_s": {"300 K": 8.7}, "doping_at_that_power_factor_per_cm3": {"300 K": 5e+20}, "seebeck_coefficient_at_that_power_factor_microvolt_per_K": {"300 K": 102}}, "gap_of_these_bands_eV": 2.1}, "ground_state": {"method": "r²SCAN", "program": "dft", "energy_above_hull_meV_per_atom": 0, "magnetic_order": "none"}, "notes_on_the_results": {"notes": ["The bands have a gap of 2.10 eV, against a gap of 2.15 eV without spin–orbit coupling.", "Within 0.3 eV of their top, the valence bands have maxima at the zone-boundary point k = (0, 1, 0) (one valley). Here k is in the reciprocal axes of the conventional cell. Valleys with a barrier of under 15 meV between them count as one.", "The highest power factor is sought among the dopings of 10¹⁷ to 10²¹ per cm³ that give the coefficient the carriers' own sign, and leave the Fermi level within 0.5 eV of the gap. At 300 K its coefficient is under 100 μV/K in size, so the carriers' own conduction of heat would leave a poor thermoelectric.", "The remaining notes are on the crystal's structure and ground state.", "Its cell's c ends 11% longer than in the measured structure from which it began, which is beyond the usual error.", "Without spin–orbit coupling, a wide gap in r²SCAN of an oxide of Bi is typically within about 10% of the measured edge of absorption."]}, "run_times": {"this_property": ["r²SCAN+SOC single point with band energies, 2 runs (8 atoms, 60 k-points): 13 s (bands at 42 k-points) and 22 s (bands at 76 k-points) on 4 vCPUs (Intel Xeon 6975P-C).", "r²SCAN+SOC single point with band energies (8 atoms, 60 k-points, bands at 163 k-points): 13 s on 16 vCPUs (AMD EPYC).", "BoltzTraP2, band interpolation and Boltzmann transport (8 atoms, 4 bands, 253 irreducible k-points): 10 s on 4 vCPUs (AMD EPYC).", "BoltzTraP2, band interpolation and search for valleys (8 atoms, 4 bands, 253 irreducible k-points): 3 s on 4 vCPUs (AMD EPYC).", "Together these used 6.7 vCPU-minutes."]}}